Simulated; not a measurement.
{"material": "amorphous Zr₆₉Si₂₅Hf₆ oxide", "family": "amorphous high-κ oxides", "design": {"base": "Zr", "second": "Si", "second_percent": 25, "third": "Hf", "third_percent": 6, "fourth": null, "fourth_percent": 0, "nitrogen": 0}, "nominal_atomic_percent": {"Hf": 2.0, "O": 66.67, "Si": 8.33, "Zr": 23.0}, "method": "One cell of this glass, which learned potentials quenched from the melt and DFT then relaxed. One cell's values scatter about the glass's. Springs kept the hot anions from pairing. So fast a quench leaves more disorder than a real glass has, and the composition may really crystallise or unmix. VASP then calculated the cells in r²SCAN+rVV10 at one k-point, without spin. A cell counts as relaxed if no force is over 0.15 eV/Å. A learned potential proposes how the ions follow a strain or a field, and directions in which it slides are pinned. That can leave one cell's modulus a fifth too high. The moduli are Voigt's averages, an upper bound. Neighbours are counted within 1.32 times the cation's usual distance to its three nearest anions, and their means are over the cations. The mean bond length averages each kind of bond's median. The formation energy is from the elements' crystals and molecules, whose runs had their own cutoff and k-meshes, with no correction. The electrons' responses are plain r²SCAN's. The spectrum is of independent electrons on a finer mesh, with the empty bands raised by HSE06's shift. Tauc's line is fitted where α is 30,000 to 200,000 per cm, and no gap is given where it ends well below the cells' lowest transitions. The index is at 633 nm, from ε∞ in a finite field, with that spectrum's dispersion.", "check_against_measurements": {"summary": "Against measurements on dense films and bulk glasses of oxides and oxynitrides, this method's mean error, and its root-mean-square error in a change, were: density 1% low and 5% (45 cases); Young's modulus 18% low and 21% (29 cases); index 1% high and 3% (34 cases); dielectric constant κ 3% low and 37% (76 cases); Tauc gap 13% low and 23% (31 cases, and 1 with no value). Over amorphous materials of all sorts, they were 1% high and 2% for 50 bond lengths, and 1% high and 13% for 53 coordination numbers. No formation energy or thermal conductivity was compared.", "properties": {"density": {"bar": "met", "least_change_taken_as_resolved": "12%"}, "Young's modulus": {"bar": "missed, with an error in a change of 21% (23% among films), against a bar of 11% and 64% for predicting no change", "least_change_taken_as_resolved": "26%"}, "refractive index": {"bar": "missed, with an error in a change of 4.1% among films, against a bar of 3.5% and 19% for predicting no change", "least_change_taken_as_resolved": "7%"}, "dielectric constant κ": {"bar": "missed, with an error in a change of 37% (45% among films), against a bar of 15% and 90% for predicting no change", "least_change_taken_as_resolved": "57%"}, "Tauc gap": {"bar": "missed, with an error in a change of 23%, against a bar of 9% and 39% for predicting no change", "least_change_taken_as_resolved": "26%"}, "mean bond length": {"bar": "missed, with an error in a change of 2.7% among films, against a bar of 2% and 22% for predicting no change", "least_change_taken_as_resolved": "4%"}, "mean coordination number": {"bar": "missed, with an error in a change of 13% (15% among films), against a bar of 10% and 69% for predicting no change", "least_change_taken_as_resolved": "17%"}}}, "known_limit": "In the comparison with measurements, five of nine films with much La or Zr had a calculated κ of 1.6 to 1.8 times the measured one, though two of LaLuO₃ had a third too little. So a rise in κ that comes from adding either may not be real.", "atoms_in_the_cell": {"Hf": 2, "O": 66, "Si": 8, "Zr": 23}, "density_g_per_cm3": 5.097, "youngs_modulus_gpa": 118.698, "mean_coordination": 5.848, "mean_bond_length_angstrom": 2.044, "formation_energy_ev_per_atom": -3.465, "static_dielectric_constant": 18.485, "refractive_index": 2.051, "tauc_gap_ev": 5.232, "bulk_modulus_gpa": 111.71, "shear_modulus_gpa": 44.863, "electronic_dielectric_constant": 4.078, "hse06_gap_between_levels_at_gamma_ev": 5.296, "failures": [], "structure_from_the_learned_potential": {"cubic_cell_side_angstrom": 10.678, "positions_angstrom": {"Hf": [[5.893, 4.714, 5.205], [1.651, 0.845, 9.493]], "O": [[3.58, 3.229, 1.583], [4.136, 8.079, 8.415], [8.361, 0.373, 6.808], [4.958, 0.615, 2.323], [1.077, 6.099, 4.623], [0.666, 4.239, 1.698], [4.567, 5.531, 9.27], [2.475, 3.643, 3.947], [10.063, 5.442, 10.032], [1.173, 10.168, 7.97], [9.51, 10.275, 4.546], [10.495, 1.709, 2.836], [1.259, 7.67, 8.31], [6.16, 2.301, 10.614], [0.896, 1.857, 0.566], [1.088, 8.181, 3.138], [2.55, 6.086, 2.148], [9.54, 7.917, 5.842], [4.173, 5.917, 4.364], [7.826, 1.26, 2.506], [6.382, 0.314, 8.239], [4.227, 3.805, 6.066], [9.144, 7.143, 3.391], [1.704, 2.944, 9.111], [6.374, 0.215, 4.617], [9.397, 6.487, 7.747], [6.078, 7.43, 10.152], [6.956, 8.917, 1.939], [5.343, 3.379, 3.593], [7.618, 3.03, 8.271], [2.269, 7.883, 5.939], [10.483, 1.704, 7.842], [3.767, 8.948, 3.135], [7.646, 5.451, 9.296], [2.298, 5.443, 7.142], [10.4, 0.045, 9.992], [5.166, 9.929, 10.619], [3.385, 0.4, 8.257], [1.311, 10.298, 5.272], [4.541, 9.643, 6.059], [2.237, 0.396, 2.576], [4.603, 2.951, 8.681], [8.874, 7.848, 10.165], [10.341, 4.31, 6.943], [3.542, 7.394, 0.199], [7.307, 8.568, 4.751], [2.151, 5.2, 10.217], [9.658, 9.181, 8.03], [6.205, 4.919, 7.222], [7.941, 0.214, 10.434], [1.957, 9.638, 10.545], [3.32, 1.052, 0.096], [8.233, 5.965, 1.149], [9.295, 2.595, 10.29], [5.849, 4.662, 0.988], [10.26, 2.063, 5.447], [9.837, 4.535, 3.812], [7.289, 8.275, 7.434], [1.876, 2.874, 6.502], [7.767, 3.655, 2.316], [7.71, 6.067, 5.524], [0.81, 7.266, 0.614], [7.624, 3.531, 5.375], [6.338, 5.732, 3.195], [9.626, 9.925, 1.985], [3.477, 1.497, 4.966]], "Si": [[7.139, 5.108, 1.955], [2.209, 6.478, 0.55], [4.615, 7.141, 9.617], [8.85, 7.967, 7.378], [3.048, 3.0, 5.337], [0.259, 2.83, 6.696], [8.694, 6.217, 10.272], [8.367, 7.334, 4.771]], "Zr": [[4.891, 0.993, 9.426], [3.525, 9.971, 1.156], [6.586, 9.936, 6.478], [7.084, 9.054, 0.059], [10.38, 10.638, 6.448], [0.349, 3.794, 10.45], [7.893, 10.003, 3.306], [8.979, 2.858, 3.935], [0.114, 6.04, 2.889], [1.852, 2.456, 2.324], [0.768, 6.46, 6.688], [0.269, 8.689, 9.724], [4.373, 10.643, 4.216], [3.069, 4.27, 8.443], [6.129, 4.064, 9.445], [9.609, 1.045, 0.976], [0.55, 10.08, 3.405], [2.88, 9.192, 7.375], [8.399, 1.256, 8.715], [2.768, 7.375, 4.094], [4.247, 4.819, 2.589], [8.188, 4.777, 7.186], [6.046, 2.266, 1.965]]}}, "structure_relaxed_by_dft": {"cubic_cell_side_angstrom": 10.676, "positions_angstrom": {"Hf": [[5.879, 4.726, 5.196], [1.635, 0.835, 9.516]], "O": [[3.643, 3.319, 1.631], [4.09, 8.051, 8.374], [8.35, 0.377, 6.804], [4.958, 0.598, 2.337], [1.038, 6.104, 4.575], [0.686, 4.261, 1.682], [4.554, 5.504, 9.232], [2.278, 3.477, 4.053], [10.128, 5.425, 9.905], [1.145, 10.168, 7.98], [9.518, 10.277, 4.543], [10.496, 1.73, 2.84], [1.208, 7.678, 8.3], [6.115, 2.32, 10.658], [0.884, 1.837, 0.581], [1.08, 8.208, 3.126], [2.587, 6.084, 2.131], [9.514, 7.94, 5.855], [4.228, 5.925, 4.281], [7.827, 1.227, 2.537], [6.389, 0.293, 8.288], [4.166, 3.88, 6.068], [9.111, 7.233, 3.39], [1.722, 2.913, 9.133], [6.355, 0.195, 4.603], [9.358, 6.488, 7.733], [6.053, 7.423, 10.115], [6.999, 8.889, 1.889], [5.343, 3.456, 3.565], [7.623, 3.018, 8.279], [2.264, 7.842, 5.92], [10.464, 1.711, 7.862], [3.742, 8.925, 3.119], [7.661, 5.431, 9.324], [2.229, 5.431, 7.162], [10.36, 0.058, 9.98], [5.141, 9.917, 10.629], [3.372, 0.372, 8.298], [1.333, 10.275, 5.307], [4.521, 9.639, 6.062], [2.289, 0.449, 2.663], [4.624, 2.924, 8.656], [8.874, 7.823, 10.155], [10.334, 4.31, 6.914], [3.525, 7.364, 0.166], [7.275, 8.58, 4.773], [2.162, 5.167, 10.201], [9.622, 9.194, 8.052], [6.207, 4.907, 7.226], [7.922, 0.229, 10.473], [1.923, 9.637, 10.586], [3.308, 1.071, 0.134], [8.446, 5.889, 1.162], [9.291, 2.603, 10.302], [5.963, 4.773, 0.927], [10.286, 2.056, 5.451], [9.751, 4.592, 3.75], [7.254, 8.297, 7.453], [1.892, 2.834, 6.605], [7.779, 3.599, 2.282], [7.695, 6.072, 5.531], [0.783, 7.214, 0.634], [7.616, 3.534, 5.365], [6.457, 5.751, 3.167], [9.671, 9.929, 1.985], [3.6, 1.499, 5.104]], "Si": [[7.265, 5.1, 1.937], [2.198, 6.443, 0.533], [4.589, 7.118, 9.572], [8.815, 7.977, 7.396], [3.022, 2.965, 5.392], [0.259, 2.824, 6.716], [8.769, 6.184, 10.241], [8.341, 7.348, 4.783]], "Zr": [[4.877, 0.997, 9.448], [3.513, 9.974, 1.174], [6.564, 9.962, 6.481], [7.058, 9.051, 0.003], [10.366, 10.633, 6.453], [0.366, 3.778, 10.437], [7.904, 9.959, 3.299], [8.999, 2.858, 3.934], [0.056, 6.092, 2.831], [1.888, 2.512, 2.316], [0.736, 6.46, 6.662], [0.248, 8.695, 9.73], [4.338, 10.629, 4.225], [3.075, 4.222, 8.388], [6.133, 4.064, 9.44], [9.59, 1.058, 0.999], [0.571, 10.115, 3.407], [2.846, 9.195, 7.337], [8.405, 1.245, 8.743], [2.744, 7.344, 4.064], [4.408, 4.969, 2.453], [8.187, 4.766, 7.185], [6.039, 2.247, 2.007]]}}, "run_times": ["melt and quench on the learned potential PET-MAD-S 1.6 (with VASP's single points, to correct its pressure), 6 runs (99 to 102 atoms): 4,803 to 5,367 s each on 4 vCPUs (AMD EPYC, Intel Xeon).", "r²SCAN+rVV10 relaxation in VASP, 6 runs (99 to 102 atoms): 331 to 693 s each on 16 vCPUs (AMD EPYC).", "r²SCAN response to a field in VASP, 4 runs (99 to 102 atoms): 936 to 2,541 s each on 16 vCPUs (AMD EPYC, Intel Xeon).", "r²SCAN+rVV10 force constants in VASP, 4 runs (99 to 102 atoms): 441 to 596 s each on 16 vCPUs (AMD EPYC, Intel Xeon).", "r²SCAN+rVV10 elastic constants in VASP, 6 runs (99 to 102 atoms): 632 to 1,101 s each on 16 vCPUs (AMD EPYC, Intel Xeon).", "HSE06 levels in VASP, 4 runs (99 to 102 atoms): 197 to 303 s each on 16 vCPUs (AMD EPYC).", "r²SCAN optical spectrum in VASP, 4 runs (99 to 102 atoms): 509 to 1,527 s each on 16 vCPUs (AMD EPYC)."]}